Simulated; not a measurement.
{"property": "core-level binding energies and their shifts (XPS)", "surface": "bare Si(100), with buckled dimers (p(2×2))", "species": "SiH3(NMe2) ((dimethylamino)silane), after a reaction on the surface. It is split into SiH3 (bonded to the surface's Si) and C2H6N (bonded to the surface's Si). Within the adsorbate 1 Si–N bond opened.", "structure_from": "r²SCAN+rVV10 in our DFT code relaxed it, after a search with a learned potential. That search was for the whole adsorbate and met this product on the way, so other products may lie lower, and the barrier to it wasn't calculated. In that functional it lies at -2.52 eV from the clean slab and the free adsorbate.", "series": ["Core levels of the products of the adsorption of the dimethylaminosilanes on bare Si(100), with buckled dimers (p(2×2)), changing the number of amino groups", "Core levels of the products of the adsorption of the monoaminosilanes on bare Si(100), with buckled dimers (p(2×2)), changing the amino group", "Core levels of the products of the adsorption of SiH3(NMe2) on the bare (100) faces of group IV, changing the crystal", "Core levels of the products of the adsorption of SiH3(NMe2) on Si(100), changing how the surface is ended"], "slab": "The slab was cut from the bulk crystal, with 7 atomic layers and an H-capped back. The lowest 2 layers and their H are held. Here its cell has 57 Si, 25 H, 2 C and N in all, on 1.18 nm², which makes 0.85 of the added species per nm². The p(2×2) buckling stands in for the real face's closely related c(4×2).", "definition": "A binding energy is the energy that takes one electron out of that atom's core shell, with the other electrons relaxed and the nuclei held, as in the main line of an X-ray photoelectron spectrum (XPS). It counts from the clean face's vacuum level, with the substrate's own lines held where they are on the clean face, as spectra are aligned in practice. A measured spectrum counts from the sample's Fermi level, and so lies several eV lower, so it's the distances between the lines here, the substrate's included, that compare with one. A shift is this line less the other, so that a positive one is a higher binding energy. Its initial-state part is the change in the depth of the shell's Kohn–Sham level without a hole, and its final-state part is the rest, which is negative where the hole is better screened. Satellites, multiplets and vibrations are left out.", "method": "Plane-wave PAW DFT in VASP 6.6.1, in r²SCAN, HSE06 and PBEsol, all on that one structure, with a cutoff of 450 eV, real-space projectors, Gaussian smearing of 0.05 eV, a shifted 2×2 mesh, and the Coulomb kernel cut off across the vacuum. The PAW files are Si_GW, H, C and N_GW. Each energy is the difference of two self-consistent total energies, with and without the hole (ΔSCF). The hole is spherical and has no spin, and the rest of the core is frozen. The runs have no spin. The electron leaves the slab. Our own classical correction turns the thin slab, with a hole in every cell, into a thick solid with one hole. It treats the hole as a charge in a layered dielectric (after Komsa and Pasquarello, Phys. Rev. Lett. 110, 095505, 2013), whose permittivity is the slab's own answer to a field in r²SCAN. With a hole the bands' fillings are held, with few or no empty bands, so VASP's warnings of too few bands and of their order are expected. The energy is minimised until a step gains under 3 meV, or for at most 16 steps (twice, if those still gain over 30), in PBEsol from the ground state's orbitals, and then in each other functional from the last one's. That aims at the state which grows out of the ground state, though where the hole pulls an empty level down, electrons can drift into it. HSE06 took one point of that mesh, plus r²SCAN's change from there to the whole mesh. Charges are Bader's, from critic2, and count the hole's own. They're only a rough guide to a shift, since a hole makes its atom's basin swell, and the border between two atoms of one element moves easily. So a species' gain of Bader electrons overstates what the hole draws from the slab, most of all where its atom is bonded to the surface. A bond here is a distance within about 0.4 Å of the sum of two covalent radii. For H that is 0.3 Å, so a line's fragment may be named without an H that bridges to the surface.", "scale": "The calculation gives only differences, so each functional is made to match one measured line of each element, which no shift depends on: Si 2p3/2 at 107.1 eV in SiH4 gas (our estimate from the 107.3 eV that Ozaki et al., 2016 give for Si 2p, which we take for the doublet's centre); N 1s at 405.52 eV in NH3 gas (as given by Jana and Herbert, 2023); C 1s at 290.84 eV in CH4 gas (as given by Wang and Chong, 2025).", "known_errors": "Our lab check was on bare and ended faces of Si, Ge, diamond and SiC, small organic molecules on Si and Ge, and bare III–V faces. r²SCAN missed 31 measured shifts between two lines of one element in one sample by 0.12 eV on average, or 25% of their mean size (HSE06 by 0.12 eV and PBEsol by 0.14 eV), and by 0.6 at most, and had the right sign in 24 of the 25 of 0.2 eV or more. It missed 6 distances between lines of unlike elements by 0.17 eV on average, or 0.06% (HSE06 by 0.16 eV and PBEsol by 0.24 eV), and by 0.3 at most. In a change of those from one species or surface to another it missed by 0.23 eV, or 25% of the changes' mean size. That met our own marks. It had no case like this one, with such a species on this sort of substrate, so these values' errors may be larger. On the molecules by which we chose the PAW files, r²SCAN's shifts differed on average from those of all-electron PySCF, whose whole core relaxes, by 0.18 eV for Si (7%; 6 molecules; 0.11 eV in the final-state part alone), 0.04 eV for N (1%; 8 molecules; 0.02 eV in the final-state part alone) and 0.05 eV for C (1%; 10 molecules; 0.03 eV in the final-state part alone). In tests on a few insulators and semiconductors, a line moved by 0.03 eV on average and 0.16 at most with the holes twice as far apart, at the same coverage (21 holes, in PBEsol); by 0.03 eV on average and 0.10 at most with a thicker slab (9 holes, in PBEsol); by 0.01 eV on average and 0.08 at most with a finer k-mesh (15 holes, in PBEsol); by 0.03 eV on average and 0.13 at most with a cutoff of 600 eV and exact projectors (9 holes, in r²SCAN). No shift of a surface species from a free molecule was checked against measurements, and such a one also has the error of the face's vacuum level. The lines are for this coverage, and include the field of the species in the other cells. In three PBEsol tests outside metals, a quarter of the coverage moved a line by 0.14 to 0.37 eV, or 14 to 27% of the species' change to the vacuum level. A line also depends on its structure: bonds 0.02 Å shorter moved one molecule's Hf 4f by 0.22 eV.", "substrate": {"about": "Its own lines are of a hole on one atom near the clean slab's middle, which is only 4 Å under its outermost atoms, moved by their initial-state shifts to the mean of that element's atoms there.", "binding_energy_eV": {"Si 2p3/2": {"r²SCAN": 104.24, "HSE06": 104.29, "PBEsol": 104.34}}, "standard_deviation_of_those_atoms'_levels_in_r²SCAN_eV": {"Si": 0.17}, "electronic_permittivity_in_the_slab's_middle_in_r²SCAN": 12.4, "change_of_the_vacuum_level_from_the_clean_face's_in_r²SCAN_eV": -0.41}, "lines": [{"line": "Si 2p3/2", "atom": "Si1", "which_is": "Si in SiH3, bonded to 3 H, and to Si of the surface", "atoms_like_it_with_itself": 1, "bond_lengths_ang": {"H": [1.49, 1.49, 1.49], "surface Si": [2.34]}, "height_over_the_clean_face's_outermost_heavy_atom_ang": 1.9, "binding_energy_eV": {"r²SCAN": 104.98, "HSE06": 104.98, "PBEsol": 104.96}, "shifts": [{"from": "the substrate's own line", "eV": {"r²SCAN": 0.74, "HSE06": 0.68, "PBEsol": 0.62}, "initial-state_part_in_r²SCAN_eV": -0.38, "final-state_part_in_r²SCAN_eV": 1.12}, {"from": "free SiH3(NMe2)'s Si bonded to 3 H and N", "eV": {"r²SCAN": -1.73, "HSE06": -1.75, "PBEsol": -1.72}, "initial-state_part_in_r²SCAN_eV": 0.54, "final-state_part_in_r²SCAN_eV": -2.27}], "in_r²SCAN": {"bader_charge_without_and_with_the_hole_e": [2.02, 0.85], "species'_gain_of_bader_electrons_with_the_hole": 0.92, "correction_for_the_hole's_images_already_included_eV": 2.7}}, {"line": "N 1s", "atom": "N2", "which_is": "N in C2H6N, bonded to 2 C, and to Si of the surface", "atoms_like_it_with_itself": 1, "bond_lengths_ang": {"C": [1.45, 1.45], "surface Si": [1.73]}, "height_over_the_clean_face's_outermost_heavy_atom_ang": 1.4, "binding_energy_eV": {"r²SCAN": 403.24, "HSE06": 403.22, "PBEsol": 403.32}, "shifts": [{"from": "free SiH3(NMe2)'s N bonded to 2 C and Si", "eV": {"r²SCAN": -1.1, "HSE06": -1.15, "PBEsol": -1.18}, "initial-state_part_in_r²SCAN_eV": 1.06, "final-state_part_in_r²SCAN_eV": -2.16}], "in_r²SCAN": {"bader_charge_without_and_with_the_hole_e": [-1.53, -1.34], "species'_gain_of_bader_electrons_with_the_hole": 0.18, "correction_for_the_hole's_images_already_included_eV": 2.66}}, {"line": "C 1s", "atom": "C3", "which_is": "C in C2H6N, bonded to 3 H and N", "atoms_like_it_with_itself": 2, "bond_lengths_ang": {"H": [1.09, 1.09, 1.1], "N": [1.45]}, "height_over_the_clean_face's_outermost_heavy_atom_ang": 2.2, "binding_energy_eV": {"r²SCAN": 290.56, "HSE06": 290.53, "PBEsol": 290.47}, "shifts": [{"from": "free SiH3(NMe2)'s C bonded to 3 H and N", "eV": {"r²SCAN": -0.98, "HSE06": -1.02, "PBEsol": -1.07}, "initial-state_part_in_r²SCAN_eV": 0.77, "final-state_part_in_r²SCAN_eV": -1.75}], "in_r²SCAN": {"bader_charge_without_and_with_the_hole_e": [0.32, -0.77], "species'_gain_of_bader_electrons_with_the_hole": 0.22, "correction_for_the_hole's_images_already_included_eV": 2.85}}, {"line": "Si 2p3/2", "atom": "Si4", "which_is": "surface Si bonded to 3 Si, and to N of the species", "atoms_like_it_with_itself": 1, "bond_lengths_ang": {"Si": [2.36, 2.39, 2.41], "species N": [1.73]}, "height_over_the_clean_face's_outermost_heavy_atom_ang": -0.2, "binding_energy_eV": {"r²SCAN": 104.88, "HSE06": 104.94, "PBEsol": 104.9}, "shifts": [{"from": "the substrate's own line", "eV": {"r²SCAN": 0.63, "HSE06": 0.64, "PBEsol": 0.56}, "initial-state_part_in_r²SCAN_eV": 0.36, "final-state_part_in_r²SCAN_eV": 0.27}], "in_r²SCAN": {"bader_charge_without_and_with_the_hole_e": [1.0, -0.24], "correction_for_the_hole's_images_already_included_eV": 2.42}}, {"line": "Si 2p3/2", "atom": "Si5", "which_is": "surface Si bonded to 3 Si, and to Si of the species", "atoms_like_it_with_itself": 1, "bond_lengths_ang": {"Si": [2.36, 2.36, 2.41], "species Si": [2.34]}, "height_over_the_clean_face's_outermost_heavy_atom_ang": -0.3, "binding_energy_eV": {"r²SCAN": 104.14, "HSE06": 104.19, "PBEsol": 104.27}, "shifts": [{"from": "the substrate's own line", "eV": {"r²SCAN": -0.11, "HSE06": -0.1, "PBEsol": -0.07}, "initial-state_part_in_r²SCAN_eV": -0.25, "final-state_part_in_r²SCAN_eV": 0.14}], "in_r²SCAN": {"bader_charge_without_and_with_the_hole_e": [-0.08, -1.5], "correction_for_the_hole's_images_already_included_eV": 2.43}}], "agreement_of_the_functionals": {"shifts_whose_sign_they_agree_on": 5, "shifts_whose_sign_they_disagree_on": 0, "other_shifts_within_0.1_eV_of_zero_in_one_or_more": 1, "their_mean_span": "0.07 eV, or 8% of the shifts' mean size"}, "clean_face's_top_atoms'_binding_energies_in_r²SCAN_eV": ["Si bonded to 3 Si, 0.0 Å deep: 103.74", "Si bonded to 4 Si, 1.5 Å deep: 104.27", "Si bonded to 3 Si, 0.7 Å deep: 104.46"], "structure": {"about": "In Å, with z along the outward normal. The atoms with lines are numbered, and the rest of the species and the slab's nearest atoms follow.", "cell_ang": [[10.872, 0.0, 0.0], [0.0, 10.872, 0.0], [0.0, 0.0, 23.0]], "atoms": ["Si1 0.00 0.00 0.00", "N2 -2.72 2.88 -0.55", "C3 -1.69 3.41 0.33", "Si4 -2.23 2.41 -2.14", "Si5 -0.50 0.73 -2.17", "H 1.03 0.87 0.62", "H -1.22 0.02 0.85", "H 0.53 -1.39 -0.07", "C -4.00 3.53 -0.35", "H -3.97 4.60 -0.61", "H -4.29 3.46 0.70", "H -4.77 3.05 -0.95", "H -1.50 4.48 0.15", "H -1.98 3.29 1.37", "H -0.74 2.89 0.17", "Si -4.03 1.58 -3.42", "Si -1.52 -1.03 -3.38", "Si 1.27 1.75 -3.36", "Si -1.36 4.24 -3.41", "Si 4.70 6.40 -2.62", "Si 3.88 4.35 -3.36", "Si 3.13 7.97 -1.89", "Si -2.73 0.27 -4.91", "Si -0.03 2.96 -4.90", "Si 0.69 5.00 -2.63"]}, "run_times": ["the ground state of a slab in VASP, in PBEsol and then r²SCAN, with its answer to a field (85 atoms): 485 s on 16 vCPUs (AMD EPYC).", "the ground state of a slab in VASP, in PBEsol and then r²SCAN and then HSE06 (85 atoms): 627 s on 16 vCPUs (AMD EPYC).", "a core hole of a slab in VASP, in PBEsol and then r²SCAN, 5 runs (85 atoms): 216 to 283 s each on 16 vCPUs (AMD EPYC).", "a core hole of a slab in VASP, in PBEsol and then r²SCAN and then HSE06, 5 runs (85 atoms): 264 to 361 s each on 16 vCPUs (AMD EPYC, Intel Xeon)."]}